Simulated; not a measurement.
{"formula": "Ag2AsPSe4", "space_group": "P1", "property": "surface energy and band edges", "of": {"face": "(0 1 0)", "terminations": ["Se, with 2 Ag at 0.16 Å beneath it as cut", "Se, with As at 0.12 Å beneath it as cut"]}, "method": {"name": "r²SCAN+rVV10 on a slab", "program": "dft"}, "notes": ["The cut breaks 5.6 Ag–Se (2.58 to 2.65 Å) bonds per nm², for the two new faces together.", "The slab's two sides differ, so its energy and stress are their means, and any pair of numbers is in the order of the terminations.", "The slab is bare and stoichiometric. A learned potential (PET-OMat) chose its cut.", "The remaining notes are on the crystal's structure and ground state.", "r²SCAN+rVV10 puts Cu's and Ag's filled d levels too high, so such a compound's gap is typically 0.6 to 1.1 eV too narrow, and can close."], "caution": "Some of these results are doubtful; see the notes after them.", "structure": {"cell": {"a": 5.795, "b": 5.79, "c": 6.183, "alpha": 90.95, "beta": 91.35, "gamma": 99.41}, "sites": [["Ag", "1a", 0, 0, 0], ["Ag", "1a", -0.0169, 1.0108, 0.4965], ["As", "1a", 0.3582, 0.618, 0.8109], ["P", "1a", 0.5884, 0.3524, 0.3123], ["Se", "1a", 0.2408, 0.4038, 0.1378], ["Se", "1a", 0.3958, 0.2453, 0.6279], ["Se", "1a", 0.6195, 0.9776, 0.2375], ["Se", "1a", 0.9596, 0.6384, 0.7433]], "relaxed_in": "r²SCAN+rVV10", "starting_structure": "a calculated one from the Alexandria database", "slab": {"atoms": 32, "thickness_A": 22.8, "surface_cell": {"a": 5.8, "b": 6.18, "gamma": 88.6}}}, "values": {"mean_surface_energy_J_per_m2": null, "ionisation_energy_eV": null, "electron_affinity_eV": null}, "ground_state": {"method": "r²SCAN+rVV10", "program": "dft", "energy_above_hull_meV_per_atom": 87, "magnetic_order": "none"}, "notes_on_the_results": {"notes": ["As cut, the slab has an electric field inside, from a polar cut or from charge that passes between its sides, and it wasn't relaxed. Another termination of this face needn't have one. Such a field tilts a slab's levels, and makes its energy depend on its thickness. So its figures are unreliable, and none is given as a value."], "on_the_method": {"known_error": "None applies, since it gives no value."}}, "run_times": {"this_property": ["The learned potential PET-OMat, first guess at the structure, which DFT may not use (8 atoms): 12 s on 4 vCPUs (AMD EPYC).", "The learned potential PET-OMat, screening and relaxations of candidate slabs, 6 runs (at most 128 atoms): from 43 s (1 face) to 6.2 min (13 faces) on 16 vCPUs, summing to 12 min.", "r²SCAN+rVV10 single point, 43 runs: from 10 s (16 atoms, 36 k-points) to 10 min (80 atoms, 35 k-points, cell with vacuum) on 16 vCPUs, summing to 95 min.", "r²SCAN+rVV10 single point, 8 runs: from 17 s (8 atoms, 4×4×4 k-mesh) to 41 s (24 atoms, 4 k-points, cell with vacuum) on 4 vCPUs (Intel Xeon), summing to 3.9 min.", "r²SCAN+rVV10 relaxation in a fixed cell, 7 runs (cell with vacuum): from 40 s (24 atoms, 6 k-points, 7 steps) to 2.6 min (40 atoms, 9 k-points, 9 steps) on 16 vCPUs (Intel Xeon), summing to 11 min.", "r²SCAN+rVV10 single point with band energies, 3 runs (40 atoms, cell with vacuum): from 2.0 min to 2.7 min (both of those: 12 k-points, bands at 20 k-points) on 16 vCPUs (Intel Xeon), summing to 7.3 min.", "r²SCAN+rVV10 single point with band energies, 2 runs (8 atoms, 48 k-points, bands at 1 k-point): 19 s each on 4 vCPUs (Intel Xeon).", "HSE06 single point with band energies (8 atoms, 48 k-points, bands at 10 k-points): 40 s on 16 vCPUs (Intel Xeon).", "HSE06 single point, 3 runs (24 atoms, cell with vacuum): from 55 s (4 k-points) to 84 s (6 k-points) on 16 vCPUs (Intel Xeon), summing to 3.4 min.", "Together these used 35 vCPU-hours.", "These runs were for 11 cuts of its faces together."]}}